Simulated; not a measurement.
{"formula": "C20H12FIO2S", "space_group": "P-1", "property": "relaxed structure and formation energy", "method": {"name": "r²SCAN+rVV10", "program": "dft", "known_error": "On molecular and organic crystals with hydrogen in our tests, none with a Hubbard U, it put 14 formation energies 0.1 eV per atom below their measured enthalpies, and made volumes 5% too small, on average. Its competing phases and elements may have used any of our builds. Put on one zero, their energies agreed within 0.13 meV per atom in nine of ten, but about one magnetic run in fifty ended in another state."}, "notes": ["The values with spin–orbit coupling rest on a further run, with no atom moved. All the others leave it out.", "The hull is built from a list of measured and predicted phases of these elements, in the same method. Most of those were relaxed by a learned potential and then loosely by DFT, which in a few left the potential's cell as it was.", "The formation energy leaves out zero-point energy, which matters with so much hydrogen.", "The cohesive energy is relative to free atoms, and not to free molecules.", "An organic compound can lie far above the hull and still keep, since its bonds change only over high barriers.", "The groups are judged by their atoms' distances, and leave out bonds to metals.", "A label such as C1 counts that element's sites, in the structure's order.", "The formation energy is relative to graphite, H₂ molecules, O₂ molecules, orthorhombic S₈, solid I₂ and F₂ molecules.", "Our list of phases has no other structure of this formula, so none was compared.", "In a crystal of molecules, the gap in r²SCAN+rVV10 was typically 35 to 45% narrower than by G₀W₀ in our tests."], "structure": {"cell": {"a": 8.127, "b": 9.778, "c": 11.619, "alpha": 102.29, "beta": 91.59, "gamma": 112.49}, "sites": [["C", "2i", -0.0006, 0.1727, 0.1943], ["C", "2i", 0.0037, 0.7833, 0.6838], ["C", "2i", 0.0192, 0.6508, 0.3147], ["C", "2i", 0.0799, 0.5793, 0.2194], ["C", "2i", 0.0803, 0.8081, 0.3424], ["C", "2i", 0.1415, 0.8414, 0.8844], ["C", "2i", 0.1478, 0.7538, 0.6404], ["C", "2i", 0.2017, 0.8966, 0.2793], ["C", "2i", 0.2007, 0.6647, 0.1521], ["C", "2i", 0.2224, 0.2264, 0.8844], ["C", "2i", 0.2579, 0.5872, 0.0507], ["C", "2i", 0.2564, 0.3776, 0.9328], ["C", "2i", 0.2615, 0.8242, 0.1846], ["C", "2i", 0.2828, 0.8086, 0.8397], ["C", "2i", 0.2887, 0.7665, 0.7184], ["C", "2i", 0.2907, 0.1938, 0.7785], ["C", "2i", 0.3568, 0.6319, 0.9608], ["C", "2i", 0.3576, 0.4971, 0.8827], ["C", "2i", 0.3893, 0.3118, 0.7263], ["C", "2i", 0.4279, 0.4643, 0.7766], ["H", "2i", 0.0329, 0.4564, 0.1967], ["H", "2i", 0.0764, 0.4146, 0.6342], ["H", "2i", 0.1054, 0.2266, 0.3777], ["H", "2i", 0.1125, 0.1508, 0.1609], ["H", "2i", 0.1407, 0.8759, 0.9795], ["H", "2i", 0.1513, 0.721, 0.5456], ["H", "2i", 0.1459, 0.1373, 0.9265], ["H", "2i", 0.2471, 1.0196, 0.3032], ["H", "2i", 0.2649, 0.0767, 0.7356], ["H", "2i", 0.3571, 0.8941, 0.1362], ["H", "2i", 0.4026, 0.7444, 0.6871], ["H", "2i", 0.508, 0.5539, 0.7362], ["O", "2i", 0.1966, 0.4318, 0.0336], ["O", "2i", 0.3868, 0.1769, 0.13], ["S", "2i", 0.4615, 0.819, 0.9409], ["I", "2i", 0.4756, 0.2523, 0.5613], ["F", "2i", 0.0196, 0.8774, 0.4334]], "relaxed_in": "r²SCAN+rVV10", "before_relaxation": {"source": "a measured one from the Crystallography Open Database", "space_group": "P-1", "cell": {"a": 8.177, "b": 9.888, "c": 11.842, "alpha": 103.11, "beta": 90.87, "gamma": 111.55}, "sites": [["C", "2i", 0.0009, 0.1729, 0.1898], ["C", "2i", 0.0065, 0.788, 0.6911], ["C", "2i", 0.0247, 0.6511, 0.3124], ["C", "2i", 0.0853, 0.5821, 0.2163], ["C", "2i", 0.0846, 0.805, 0.3431], ["C", "2i", 0.1365, 0.8388, 0.8869], ["C", "2i", 0.1517, 0.762, 0.6481], ["C", "2i", 0.2029, 0.8929, 0.2832], ["C", "2i", 0.2041, 0.6669, 0.1516], ["C", "2i", 0.2312, 0.2352, 0.8794], ["C", "2i", 0.262, 0.5915, 0.0486], ["C", "2i", 0.2632, 0.3845, 0.9292], ["C", "2i", 0.2632, 0.8236, 0.1873], ["C", "2i", 0.2791, 0.809, 0.8423], ["C", "2i", 0.2889, 0.7723, 0.724], ["C", "2i", 0.2972, 0.2039, 0.774], ["C", "2i", 0.3563, 0.6348, 0.9598], ["C", "2i", 0.3592, 0.5017, 0.8807], ["C", "2i", 0.3933, 0.3204, 0.7236], ["C", "2i", 0.4284, 0.4698, 0.775], ["H", "2i", 0.0455, 0.4756, 0.1941], ["H", "2i", 0.0565, 0.4068, 0.6439], ["H", "2i", 0.0883, 0.2211, 0.3613], ["H", "2i", 0.1001, 0.1541, 0.1605], ["H", "2i", 0.133, 0.8669, 0.9688], ["H", "2i", 0.1572, 0.737, 0.5663], ["H", "2i", 0.1671, 0.1581, 0.9157], ["H", "2i", 0.2428, 0.9993, 0.3071], ["H", "2i", 0.2773, 0.1029, 0.7356], ["H", "2i", 0.3457, 0.8831, 0.1451], ["H", "2i", 0.3885, 0.7542, 0.6947], ["H", "2i", 0.4964, 0.5472, 0.7402], ["O", "2i", 0.2037, 0.4376, 0.0308], ["O", "2i", 0.3928, 0.1744, 0.1269], ["S", "2i", 0.4544, 0.8197, 0.9417], ["I", "2i", 0.48, 0.2635, 0.5605], ["F", "2i", 0.0236, 0.8729, 0.4357]]}}, "values": {"formation_energy_eV_per_atom": -0.067, "energy_above_hull_meV_per_atom": 267, "cohesive_energy_eV_per_atom": 5.29, "band_gap_eV": 2.71, "gap_is_direct": false, "least_direct_gap_eV": 2.74, "density_g_per_cm3": 1.86, "volume_Å3_per_atom": 11.18, "magnetic_order": "none", "formation_energy_with_spin_orbit_eV_per_atom": -0.066, "band_gap_with_spin_orbit_eV": 2.71, "least_direct_gap_with_spin_orbit_eV": 2.73, "covalent_groups_of_non_metals_per_formula_unit": {"C20H12FIO2S": 1}, "dimensions_of_bonding": 0, "is_polar": false, "nearest_neighbours_Å": {"C–H": 1.08, "C–F": 1.34, "C–O": 1.36, "C–C": 1.38, "O–S": 1.49, "C–I": 2.1}, "neighbours": {"C1, C2, C3, C4, C6, C7, C8, C10, C13, C15, C16 and C20": "1 H at 1.08 to 1.09 Å and 2 C at 1.38 to 1.40 Å (C–C–C 117 to 121°)", "C5": "1 F at 1.34 Å and 2 C at 1.38 Å", "C9 and C18": "3 C at 1.40 to 1.45 Å", "C11 and C12": "1 O at 1.36 to 1.37 Å and 2 C at 1.38 to 1.45 Å", "C14 and C17": "2 C at 1.38 to 1.44 Å (107 to 122° apart) and 1 S at 1.77 to 1.80 Å", "C19": "2 C at 1.39 and 1.40 Å (123° apart) and 1 I at 2.10 Å", "H1, H2, H3, H4, H5, H6, H7, H8, H9, H10, H11 and H12": "1 C at 1.08 to 1.09 Å", "O1": "2 C at 1.36 and 1.37 Å (108° apart)", "O2": "1 S at 1.49 Å", "S": "1 O at 1.49 Å and 2 C at 1.77 and 1.80 Å", "I": "1 C at 2.10 Å", "F": "1 C at 1.34 Å"}, "lowest_mixture_of_other_formulas": [{"formula": "C", "share_of_atoms": 0.495}, {"formula": "CH4", "space_group": "I-43m", "share_of_atoms": 0.225, "formation_energy_eV_per_atom": -0.258, "structure_is_from": "the Materials Project"}, {"formula": "(H3O)F", "space_group": "Pnma", "share_of_atoms": 0.135, "formation_energy_eV_per_atom": -1.363, "structure_is_from": "the Materials Project"}, {"formula": "(H3O)I·2H2O", "space_group": "Cc", "share_of_atoms": 0.099, "formation_energy_eV_per_atom": -0.923, "structure_is_by_analogy": true}, {"formula": "S", "share_of_atoms": 0.027}, {"formula": "I2", "share_of_atoms": 0.018}], "energy_above_that_mixture_meV_per_atom": 267}, "measured": ["Measured at 173 K: a = 8.177 Å, b = 9.888 Å, c = 11.842 Å, α = 103.11°, β = 90.87° and γ = 111.55° (Choi et al., Acta Crystallographica E, 2012; COD 2234302). The relaxed volume is 4.0% smaller. In the measured cell, the relaxed fractional coordinates put every atom but H within 0.12 Å of its measured place, and every H within 0.28 Å. A measured place of H is often rough, above all where it was found with X-rays, which hardly see H and put it too near the atom that it is bonded to."], "notes_on_the_results": {"notes": ["DFT reaches this structure both by itself and after a learned potential has taken the relaxation's first steps. No distortion of lower symmetry was looked for, except any that an order of spins or orbitals brings, so the crystal may be unstable against one.", "The strongest bonds, judged by their lengths, form separate C₂₀H₁₂O₂SIF groups, and the shortest contact between those is H–O at 2.19 Å. Between atoms other than H it is F–F at 2.70 Å.", "No moments survive from a start with parallel spins.", "The band gap is indirect, from the zone-boundary point k = (0.5, −0.5, 0) to Γ. The least direct gap lies at a point near k = (−0.3, 0.36, 0.05). Here k is in the reciprocal axes of the conventional cell."]}, "run_times": {"relaxation_and_ground_state": ["The learned potential PET-MAD, first guess at the structure, which DFT may not use (74 atoms): 56 s on 4 vCPUs (AMD EPYC).", "r²SCAN+rVV10 single point, 3 runs (74 atoms): from 11 s (8 k-points) to 29 s (12 k-points, spin-polarised) on 16 vCPUs (Intel Xeon), summing to 67 s.", "r²SCAN+rVV10 relaxation, 5 runs (74 atoms): from 14 s (18 k-points, 2 steps) to 61 s (12 k-points, 15 steps) on 16 vCPUs, summing to 2.8 min.", "r²SCAN+rVV10 single point with band energies, 4 runs (74 atoms, 18 k-points): from 25 s (bands at 15 k-points) to 86 s (bands at 95 k-points) on 16 vCPUs (Intel Xeon), summing to 2.8 min.", "r²SCAN+rVV10+SOC single point with band energies (74 atoms, 8 k-points, bands at 13 k-points): 53 s on 16 vCPUs (Intel Xeon).", "Together these used 2.1 vCPU-hours."]}}